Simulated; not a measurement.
{"formula": "CaIn2ZrO6", "space_group": "R3", "property": "electronic permittivity and Born charges", "method": {"name": "HSE06 perturbation theory, with the ions held, on the structure from r²SCAN", "program": "dft", "known_error": "In our tests of HSE06 on 19 crystals without moments, the electronic permittivity was typically 2% from the measured one, and at worst 35% too low."}, "notes": ["The indices and the reflectance, at normal incidence, hold well below the gap and above the vibrations, and the polarisability is by Clausius and Mossotti's relation. A single permittivity is a mean over directions, and the single index and the reflectance follow from the mean electronic permittivity. The principal indices are listed lowest first, and the birefringence is their spread.", "Tensors have x along a and y in the plane of a and b, and a Born tensor is that of the atom at its site's listed position, with a row for each direction of the field. An element's sites are numbered in the structure's order.", "The structure's stability wasn't tested in HSE06.", "The remaining notes are on the crystal's structure and ground state.", "The gap in r²SCAN is typically 20 to 30% too narrow, by our tests."], "structure": {"cell": {"a": 5.564, "c": 14.743}, "sites": [["Ca", "3a", 0, 0, 0], ["In", "3a", 0, 0, 0.2178], ["In", "3a", 0, 0, 0.7195], ["Zr", "3a", 0, 0, 0.5087], ["O", "9b", 0.0051, 0.3155, 0.1171], ["O", "9b", 0.0658, 0.6928, 0.2772]], "relaxed_in": "r²SCAN", "starting_structure": "a calculated one from the Alexandria database"}, "values": {"electronic_permittivity": 3.91, "refractive_index": 1.98, "principal_refractive_indices": [1.941, 1.996, 1.996], "birefringence": 0.056, "reflectance_below_the_gap": 0.108, "electronic_polarisability_Å3_per_formula_unit": 15.5, "electronic_permittivity_tensor": [[3.99, 0, 0], [0, 3.99, 0], [0, 0, 3.77]], "born_charges_e": [{"site": "Ca", "mean": 2.48, "tensor": [[2.53, 0.09, 0], [-0.09, 2.53, 0], [0, 0, 2.39]]}, {"site": "In1", "mean": 3.33, "tensor": [[3.58, -0.2, 0], [0.2, 3.58, 0], [0, 0, 2.83]]}, {"site": "In2", "mean": 3.47, "tensor": [[3.27, -0.01, 0], [0.01, 3.27, 0], [0, 0, 3.85]]}, {"site": "Zr", "mean": 4.94, "tensor": [[5.14, 0.27, 0], [-0.27, 5.14, 0], [0, 0, 4.53]]}, {"site": "O1", "mean": -2.41, "tensor": [[-2.29, -0.41, -0.6], [-0.33, -2.79, -0.39], [-0.72, -0.47, -2.16]]}, {"site": "O2", "mean": -2.32, "tensor": [[-2.68, 0.18, 0.26], [0.2, -1.92, 0.28], [0.17, 0.35, -2.38]]}]}, "ground_state": {"method": "r²SCAN", "program": "dft", "energy_above_hull_meV_per_atom": 62, "magnetic_order": "none"}, "run_times": {"this_property": ["HSE06 single point (10 atoms, 25 k-points): 17 s on 16 vCPUs (Intel Xeon).", "HSE06 DFPT permittivity and Born charges with their ground state (10 atoms, 25 k-points, further k-points of its own for the field's response): 33 s on 16 vCPUs (Intel Xeon).", "Together these used 13 vCPU-minutes."]}}